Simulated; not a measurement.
{"formula": "NaNi2S3", "space_group": "P-3m1", "property": "spin–orbit splittings at the band edges", "method": {"name": "r²SCAN with spin–orbit coupling", "program": "dft", "known_error": "In our tests on 11 semiconductors with no atom heavier than tellurium, r²SCAN's split-off energies were typically 5% under the measured ones (in Carrier and Wei, arXiv:cond-mat/0403409), while its gaps are usually too narrow, and its spin splittings have had only one test against measurement (Sakano et al., arXiv:1205.3005)."}, "notes": ["The bands, and so the gap, were made self-consistent with spin–orbit coupling, with no atom moved.", "The crystal has an inversion, which with time reversal keeps every level twofold, so no band's spins are split."], "values": {"r²SCAN_gap_without_the_coupling_eV": 0.54, "r²SCAN_gap_with_the_coupling_eV": 0.53, "valence_top_at": "K", "conduction_bottom_at": "M", "valence_spin_splitting_meV": 0, "valence_spin_splitting_coefficient_α_eV_Å": 0, "conduction_spin_splitting_meV": 0, "conduction_spin_splitting_coefficient_α_eV_Å": 0}, "structure": {"cell": {"a": 6.59, "c": 5.814}, "sites": [["Na", "2d", "1/3", "2/3", 0.4125], ["Ni", "1a", 0, 0, 0], ["Ni", "3e", 0.5, 0, 0], ["S", "6i", 0.1714, 0.8286, 0.8067]], "relaxed_in": "r²SCAN", "starting_structure": "a calculated one from the Alexandria database"}, "ground_state": {"method": "r²SCAN", "program": "dft", "energy_above_hull_meV_per_atom": 21, "magnetic_order": "none"}, "notes_on_the_results": {"notes": ["Without the coupling, neither edge is a threefold level that lies clear of the other bands, so no split-off energy is given.", "The remaining notes are on the crystal's structure and ground state.", "At its size, the gap in r²SCAN is typically 20 to 40% too narrow, by our tests, and can be under half the real one."]}, "run_times": {"this_property": ["r²SCAN+SOC single point with band energies (12 atoms, 80 k-points, with a search for the band edges over many further k-points): 10 s on 16 vCPUs (Intel Xeon)."]}}